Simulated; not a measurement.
{"step": "MoOCl3* → MoCl3* + O*", "covered_by": "C2H5*, 4 in the cell, or 3.6 a nm²", "face": "Mo(110)", "about": "Part of a network of reactions for the thermal atomic layer deposition of Mo on itself. The slab was cut from the crystal at rev-vdW-DF2's lattice (a = 3.149 Å), and is 6.7 Å thick, with its lowest 50% of atoms held. In rev-vdW-DF2's tests of this slab with Cl, CO and an adatom, a finer k-mesh than the energies' moved an energy of adsorption by up to 0.03 eV (1.5%), a wider cell (where the site was the same) by 0.02 eV (0.8%), and more held layers by 0.02 eV (0.9%), where the percentages are of those energies' mean size. ", "method": "Plane-wave PAW DFT in our DFT code. rev-vdW-DF2 made the structures and vibrations, from starts that learned potentials proposed, and r²SCAN+rVV10, optB88-vdW and RPBE are single points on those structures. optB88-vdW is close kin to rev-vdW-DF2, so their agreement shows little. RPBE has no dispersion, so it binds large fragments too weakly, to the slab and to each other. A star marks what is adsorbed. Energies are electronic, with no zero-point energy unless they say so. PET-MAD ran with D3 dispersion. The slab is Mo64, with its lowest 32 atoms held, in a cell of 1.12 nm² by 25 Å, with a dipole correction. Its k-mesh is 2×2 shifted for structures and 3×3 for energies, which are extrapolated from a Gaussian smearing of 0.2 eV. Each energy had a search for lower electronic states. rev-vdW-DF2's also tested for a magnet, and the other methods have spin only where it found one. In a bond or a structure the slab's atoms are marked (s) and the layer's (l), and z is from the slab's highest atom under the layer alone. Atoms count as bonded within 1.22 times the sum of their covalent radii plus 0.1 Å, and hollows of different stacking aren't told apart. Wavenumbers are with the slab held still, so by the reduced mass the stretch of a bond to one of its atoms is too low, by up to about half where that atom is much the lighter. The layer is held still too, so the stretch of a heavy atom's bond to one of its light atoms can be several times too low. The layer's copies are spectators, and whatever the equation names is added to them. Every structure has that same count, which stay whole on the slab but are arranged anew, and its energy is taken against the layer alone, as its own search arranged it, which needn't be the lowest way. What is added can squeeze the spectators into the rest of a small cell, which can cost more than on a wide face at this coverage. Only a metal atom that is added, bare or in a complex, may bond to spectators, and not if one of its ligands is their like. Any other bond to one counts as another species, and so as another step. Whether such a layer would form, or last at a process's temperature, isn't tested here. Each reactant and product is at its lowest found, in a cell of its own with the whole layer. But MoOCl3* was sought by landing the free molecule, so a lower form may lie behind a barrier. A path may pass through such a form, and the values still count from the given one.", "the_layer_alone_in_rev-vdW-DF2": {"copies_by_their_bonds": {"C to 1 Mo; C to 3 Mo; H to 1 Mo (×3)": 4}}, "search": "The learned potential PET-MAD began 18 scans and 40 guesses with the bonds half made, tried tops in 64 further arrangements of the spectators, and refined the lowest. DFT tried 2 of its lowest paths, and a lower one may exist. Moves between sites, of the spectators too, are taken to be faster than the step.", "known_errors": ["Against 15 barriers of small molecules on Ru, Rh, Ir and NiAl, derived from measurements (three are those of functionals that match molecular beams, one of them RPBE), the mean absolute error was 0.41 eV (46% of the mean size) in rev-vdW-DF2, 0.50 (55%) in r²SCAN+rVV10, 0.35 (39%) in optB88-vdW and 0.16 (18%) in RPBE. On average rev-vdW-DF2 put the 7 from the gas 0.56 eV (77%) too low, the 5 splittings on the surface 0.29 eV (31%) too low and the 3 recombinations 0.28 eV (22%) too high. In rev-vdW-DF2, 29 differences between them of over 0.2 eV (0.87 on average) were 58% off, and 86% had the right sign. So rev-vdW-DF2 missed our pass mark (0.2 eV and 25%, with differences under 50% off and 85% right in sign). RPBE met it. Trends between faces are barely tested. No measured case had a halogen, a precursor or a large ligand, or was on Mo or a silicide.", "In all 26 whole reactions that were checked against tabulated enthalpies (of metal halides, carbonyls and RuO₄), all four methods put the way from the gaseous precursor to the film too far uphill, by a mean 1.6 to 1.9 eV a molecule (47% to 57% of the mean size). Their spread doesn't show this error, and how it's shared among the steps is unknown.", "That check is of clean faces. Among spectators only two values were checked, water's binding among O on Ru and CO's barrier to burning among O on Rh (with 0.44 of a layer, against the measured 0.5), and the mean absolute error was 0.18 eV (20% of the mean size) in rev-vdW-DF2, 0.33 (37%) in r²SCAN+rVV10, 0.18 (21%) in optB88-vdW and 0.27 (30%) in RPBE. These are too few for a pass.", "A lower arrangement may exist. A fragment that is no step's reactant has seldom had such a start.", "It found one for 1 of the 2 that had none.", "In 14 random cases with no spin in the narrower cells, VASP's r²SCAN+rVV10 gave the saddles' heights over their two ends within 0.008 eV of this program's on average (1.0% of their mean size), and 0.04 eV at worst."], "outcome": "On the lowest proposed path DFT couldn't converge this step's saddle, so the barrier is only an estimate, which may be too high or too low. The top is no stationary point: DFT relaxed it with its reacting coordinates held where PET-MAD's path was highest, and with springs on any other bond within the adsorbate that was about to part. ", "top_above_the_reactants_eV": {"clean": {"rev-vdW-DF2": 0.57, "r²SCAN+rVV10": 0.62, "optB88-vdW": 0.53, "RPBE": 0.46}}, "top_above_the_free_molecule_eV": {"clean": {"rev-vdW-DF2": -4.8, "r²SCAN+rVV10": -5.2, "optB88-vdW": -4.75, "RPBE": -2.72}}, "entrance": "PET-MAD pressed the molecule through the layer onto the slab and lifted it off in several ways, and DFT relaxed only the highest point of the lowest one or two, with the height of its centre held and springs that keep its bonds from stretching far, which can raise it. A point whose layer then moved by over 0.8 Å is passed over, so the easiest way in may be lower. It lay 5.2 Å from the slab, and at -0.74 eV against the free molecule in rev-vdW-DF2. So no clear barrier over the gas was seen, but the potential may hide one further in.", "in_rev-vdW-DF2": {"apart": {"MoOCl3*": "Mo to 3 Mo; Cl to 2 Mo (×2); O to 3 Mo"}, "at_the_top": {"bonds_to_the_slab_Å": {"Mo1–Mo(s)": [2.42, 2.83, 2.9, 3.18], "Cl2–Mo(s)": [2.55], "Cl3–Mo(s)": [2.5], "Cl4–Mo(s)": [2.54], "O5–Mo(s)": [2.03, 2.08]}, "own_bonds_Å": {"Mo1–Cl2": 2.42, "Mo1–Cl3": 2.44, "Mo1–Cl4": 2.45, "Mo1–O5": 2.44}, "bader_charge_e": -2.08, "bader_charges_e": {"Mo1": 0.81, "Cl2": -0.61, "Cl3": -0.59, "Cl4": -0.61, "O5": -1.09}, "work_function_eV": {"the_layer_alone": 3.19, "with_it": 3.72}, "wavenumbers_cm-1": "93i 63 84 116 133 156 165 171 188 206 255 280 292 329 476", "to_the_nearest_spectators_Å": ["Cl4–H(l) 2.69", "Cl3–H(l) 2.89", "Cl4–H(l) 3.05"]}}, "doubts": ["Some of these results are doubtful; see the notes after them."], "notes_on_the_results": {"doubts": ["On PET-MAD 7 of 56 starts of MoOCl3* broke up, so it may split where it reaches the slab, as most of those starts put it in a ready hole in the layer. Its state is only the lowest that stayed whole.", "In rev-vdW-DF2 1 of 5 starts of MoOCl3* on the clean face didn't stay as they were. The lowest of those became MoOCl2* + Cl*, 0.23 eV below the given state, which may be short-lived.", "On PET-MAD 60 of 64 starts of MoOCl3* on the clean face broke up, so it may split as it lands. Its state is only the lowest that stayed whole."]}, "run_times": ["a search for a fragment's layers with the learned potential PET-MAD (141 atoms): 2,968 s on 16 vCPUs (AMD EPYC).", "anneals by molecular dynamics, and relaxations with a learned potential, and not DFT (92 atoms): 131 s on one shared H100.", "relaxations with a learned potential, and not DFT (92 atoms): 2 s on one shared H100.", "rev-vdW-DF2 relaxation of a slab in our DFT code, 5 runs (92 atoms): 65 to 128 s each on 16 vCPUs (AMD EPYC, Intel Xeon).", "rev-vdW-DF2 single point on a slab in our DFT code, with a search for lower electronic states, 3 runs (92 to 97 atoms): 41 to 495 s each on 16 vCPUs (AMD EPYC, Intel Xeon).", "a search for a fragment's poses with the learned potential PET-MAD (69 atoms): 358 s on 16 vCPUs (AMD EPYC).", "a search for a step's saddles with the learned potential PET-MAD, 2 runs (69 to 97 atoms): 811 to 2,197 s each on 16 vCPUs (AMD EPYC).", "a search for a fragment's poses among spectators with the learned potential PET-MAD (97 atoms): 2,003 s on 16 vCPUs (Intel Xeon).", "rev-vdW-DF2 search for a saddle and its ends in our DFT code, with the learned potential PET-MAD choosing the steps (97 atoms): 2,076 s on 16 vCPUs (AMD EPYC).", "r²SCAN+rVV10 single point on a slab in our DFT code, with a search for lower electronic states, 2 runs (92 to 97 atoms): 171 to 202 s each on 16 vCPUs (AMD EPYC).", "optB88-vdW single point on a slab in our DFT code, with a search for lower electronic states, 2 runs (92 to 97 atoms): 62 to 73 s each on 16 vCPUs (AMD EPYC).", "RPBE single point on a slab in our DFT code, with a search for lower electronic states, 2 runs (92 to 97 atoms): 38 to 106 s each on 16 vCPUs (AMD EPYC, Intel Xeon).", "rev-vdW-DF2 force constants of an adsorbate by finite differences in our DFT code (97 atoms): 1,467 s on 16 vCPUs (Intel Xeon)."]}